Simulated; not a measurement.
{"title": "On β-Si₃N₄(0001) with 6.0 F and 6.0 NH per nm², SiCl₂(CH₃)₂ hands one Cl to one Si atom, and leaves with one of the surface's halogen atoms", "sort": "barrier of a ligand exchange", "process": "A model of a step in thermal atomic layer etching. Materials and reagents are varied systematically, so this pair needn't be a known or workable etch.", "equation": "F* + SiCl₂(CH₃)₂ → Cl* + SiFCl(CH₃)₂", "notation": "A star marks what is bound to the surface. Each gas is the one written molecule, though some would condense or form dimers, as those of Al and Ga do strongly.", "surface": "β-Si₃N₄(0001) with 6.0 F and 6.0 NH per nm². The reacting atom is one of the top Si atoms, chosen for its bonds to F. It starts with 3 N and 1 F as neighbours, of which 1 F is terminal. Only paths that hand the ligand to that atom were searched.", "series": [{"series": "On fluorides and fluorinated surfaces, SiCl₂(CH₃)₂ hands one Cl to a metal atom, and leaves with one of the surface's halogen atoms", "what_changes": "the surface", "here": "β-Si₃N₄(0001) with 6.0 F and 6.0 NH per nm²"}, {"series": "On β-Si₃N₄(0001) with 6.0 F and 6.0 NH per nm², a reagent hands one Cl to one Si atom, and leaves with one of the surface's halogen atoms", "what_changes": "the reagent", "here": "SiCl₂(CH₃)₂"}, {"series": "On β-Si₃N₄(0001) with 6.0 F and 6.0 NH per nm², a compound of Si hands one Cl to one Si atom, and leaves with one of the surface's halogen atoms", "what_changes": "the ligands that stay", "here": "SiCl₂(CH₃)₂"}], "method": {"slab": "The slab was cut from the bulk crystal, with five atomic planes. Its lowest layers are held at the bulk's places, and their cut bonds are capped with H. Its top was annealed with the learned potential PET-MAD-S 1.6, and r²SCAN+rVV10 then chose among several forms. For this record DFT relaxed all but the 60 held atoms of the slab's 141 (Si₄₅N₆₀H₂₇F₉), in a periodic cell of 13.16 by 13.16 Å at 120° (1.50 nm²) that is 27.5 Å high.", "dft": "Plane-wave PAW DFT, with a cutoff of 570 eV (around which the plane waves fade out), the Γ point alone, Gaussian smearing of 0.02 eV and a dipole correction. Each gas is one molecule in a box, at the same cutoff. Structures were converged on r²SCAN+rVV10's own forces, to 0.03 eV/Å unless a doubt says otherwise, by our optimiser, in which a learned potential only chooses the next point. Each energy is then a single point with a search for lower electronic states, magnetic ones included. The values in HSE06-D3(BJ), rev-vdW-DF2, RPBE and ωB97M-V are such single points on r²SCAN+rVV10's structures, and not those methods' own minima or saddles. RPBE has no dispersion term, so can put a state that dispersion binds, as it does a large adsorbed molecule, far too high.", "search": "Paths were searched with the potential PET-MAD (PET-MAD-S 1.6, learned from r²SCAN without spin), with D3(BJ) added. From 2 choices of reacting atoms it relaxed 222 poses with the bonds half made, tried to climb from 32 of them to saddles, and drove the bonds from 20 other starts, and found 52 paths, repeats included. 4 of the lowest paths were then tried in DFT. The record gives one that runs downhill from the gas if there is one, and otherwise the lowest, preferring those without side reactions. Each saddle has a negative curvature in DFT, and was followed down on both sides. A lower path, or another reaction altogether, may exist. Any barrier between the gas and the path's start wasn't searched for in DFT. Where a path's products lie above its saddle, it was ranked mostly by their energy in the potential. The potential also searched for deeper bound states, from about 30 starts in which the ligand had already passed. By the potential, none was deep enough for its rise to the products to exceed the path's largest.", "clusters": "A value “on a cluster” is the slab's in ωB97M-V, plus the named method's less ωB97M-V's on C2H12Cl2FN3Si2, which is cut from each structure around the reacting atoms, with H on its 5 cut bonds. A gas is its own cluster. Those runs are the DFT code's, all-electron and scalar-relativistic, with the functionals in x2c-TZVPPall with added diffuse functions, and with no counterpoise correction. CCSD(T) is on restricted Hartree–Fock orbitals, with a frozen core and frozen natural orbitals, in x2c-TZVPPall, and MP2 adds the step to x2c-QZVPPall with diffuse functions, without extrapolating. Whatever the cluster leaves out, such as most of a molecule's binding by dispersion, stays the hybrid's. As a test of the cut, the change from r²SCAN+rVV10 to ωB97M-V in the barrier differs by 0.04 eV between cluster and slab, or 2% of that value.", "zero_point_terms": "They are harmonic, from the vibrations of 17 atoms at and around the reacting bonds, with all the others held.", "warnings": "The optimiser's points go through the program's interface for dynamics, which can warn of a trajectory's energy whenever the search jumps to an unrelated structure. A real change of electronic state at a given structure shows against its single point, and is then listed as a doubt."}, "known_errors": ["This sort missed our check against the temperatures at which chlorosilanes begin to exchange Cl for F on fluoride powders, which tests only an order. Over 14 cases, the path's highest point over the free reagent in r²SCAN+rVV10 put 16 of 22 like pairs (73%) in the measured order, where the mark was 75% and chance gives 50%. No other reagent or sort of surface was tested. Si(CH₃)₄, which doesn't react, lay above SiCl₄ on 5 of the 5 fluorides that have both values, where the mark was 5 of 6. No single step's measured barrier was found.", "A search with twice the effort and another seed led DFT to a highest saddle or a product over 0.1 eV lower in 8 of 28 repeated cases (by up to 1.19 eV), and to another sort of outcome in 3. On bare oxides alone, it found a lower one in 4 of 7. A finer k-mesh changed 14 cases' energies by 0.003 eV on average (0.4% of their mean size), and by at most 0.01.", "Molecules and crystals passed our check of the changes between like cases, against measured or tabulated enthalpies, which include the vibrations that these energies lack. r²SCAN+rVV10's mean errors, with their shares of the enthalpies' mean size, were 0.17 eV (5%) for 19 sublimations of halides, 0.10 eV (9%) for 13 gaseous dimers and adducts, 0.31 eV (33%) for 9 gas reactions that each exchange two to four F for Cl (half of it from InF₃ alone) and 0.33 eV (35%) for 4 reactions that form gaseous acetylacetonates. In the first two groups its values mostly lie above the enthalpies. On r²SCAN+rVV10's structures the four shares were 4, 8, 50 and 52% in HSE06-D3(BJ); 11, 10, 39 and 46% in rev-vdW-DF2; 43, 42, 41 and 53% in RPBE; 4, 5, 35 and 24% in ωB97M-V.", "Energies are electronic ones, extrapolated to no smearing, with no zero-point, thermal or entropy terms and no spin–orbit coupling. They hold for this slab and coverage, and the slab's size wasn't varied for this case."], "reacting_bonds": {"site_and_mechanism": "Si goes to a terminal F of the same Si atom", "bonds_to_form": ["Cl143–Si85", "Si142–F133"], "bonds_to_break": ["Si142–Cl143"], "bonds_free_to_break_or_stay": ["F133–Si85"]}, "outcome": "One saddle was found on the path.", "values": [{"quantity": "barrier", "definition": "The energy of the saddle less that of the path's start.", "eV": {"r²SCAN+rVV10": 2.21, "CCSD(T) on a cluster": 2.33, "HSE06-D3(BJ)": 2.22, "rev-vdW-DF2": 2.13, "RPBE": 2.79, "ωB97M-V": 2.17}, "agreement": "The slab's 4 methods with dispersion span 0.09 eV, or 4% of r²SCAN+rVV10's value.", "zero_point_term_to_add_eV": {"r²SCAN+rVV10": 0.0}}, {"quantity": "saddle's energy from the gas", "definition": "The energy of the saddle less that of the reactants apart. It's negative where the saddle lies below the gas's level.", "eV": {"r²SCAN+rVV10": 1.79, "CCSD(T) on a cluster": 1.88, "HSE06-D3(BJ)": 1.73, "rev-vdW-DF2": 1.77, "RPBE": 3.03, "ωB97M-V": 1.72}, "agreement": "The slab's 4 methods with dispersion agree on the sign, and span 0.07 eV, or 4% of r²SCAN+rVV10's value. RPBE, without dispersion, has the same sign as r²SCAN+rVV10.", "zero_point_term_to_add_eV": {"r²SCAN+rVV10": 0.02}}, {"quantity": "reverse barrier", "definition": "The energy of the saddle less that of the path's end.", "eV": {"r²SCAN+rVV10": 2.14, "CCSD(T) on a cluster": 2.27, "HSE06-D3(BJ)": 2.17, "rev-vdW-DF2": 2.05, "RPBE": 2.43, "ωB97M-V": 2.13}, "agreement": "The slab's 4 methods with dispersion span 0.12 eV, or 6% of r²SCAN+rVV10's value.", "zero_point_term_to_add_eV": {"r²SCAN+rVV10": 0.0}}, {"quantity": "largest rise", "definition": "Each method's own largest rise from one state to a later one, between the reactants and the products, among the states that it calculated. In r²SCAN+rVV10 it's from the path's start to the saddle.", "eV": {"r²SCAN+rVV10": 2.21, "CCSD(T) on a cluster": 2.33, "HSE06-D3(BJ)": 2.22, "rev-vdW-DF2": 2.13, "RPBE": 3.03, "ωB97M-V": 2.17}, "agreement": "The slab's 4 methods with dispersion span 0.09 eV, or 4% of r²SCAN+rVV10's value.", "zero_point_term_to_add_eV": {"r²SCAN+rVV10": 0.0}}, {"quantity": "adsorption energy", "definition": "The energy of the path's start less that of the reactants apart. It's negative where the gas binds, before it reacts. Only places near the reacting sites were searched.", "eV": {"r²SCAN+rVV10": -0.42, "CCSD(T) on a cluster": -0.45, "HSE06-D3(BJ)": -0.49, "rev-vdW-DF2": -0.35, "RPBE": 0.24, "ωB97M-V": -0.46}, "agreement": "The slab's 4 methods with dispersion agree on the sign, and span 0.14 eV, or 33% of r²SCAN+rVV10's value. RPBE, without dispersion, has the opposite sign to r²SCAN+rVV10.", "zero_point_term_to_add_eV": {"r²SCAN+rVV10": 0.02}}, {"quantity": "reaction energy", "definition": "The energy of the products apart less that of the reactants apart. It's negative where the step releases energy. The surface after was relaxed from this path's end, and may not be in its lowest form.", "eV": {"r²SCAN+rVV10": 0.19, "CCSD(T) on a cluster": 0.17, "HSE06-D3(BJ)": 0.11, "rev-vdW-DF2": 0.16, "RPBE": 0.29, "ωB97M-V": 0.15}, "agreement": "The slab's 4 methods with dispersion agree on the sign, and span 0.08 eV, or 42% of r²SCAN+rVV10's value. RPBE, without dispersion, has the same sign as r²SCAN+rVV10.", "zero_point_term_to_add_eV": {"r²SCAN+rVV10": -0.01}}, {"quantity": "reaction energy before anything leaves", "definition": "The energy of the path's end less that of the reactants apart.", "eV": {"r²SCAN+rVV10": -0.35, "CCSD(T) on a cluster": -0.38, "HSE06-D3(BJ)": -0.44, "rev-vdW-DF2": -0.27, "RPBE": 0.6, "ωB97M-V": -0.41}, "agreement": "The slab's 4 methods with dispersion agree on the sign, and span 0.17 eV, or 49% of r²SCAN+rVV10's value. RPBE, without dispersion, has the opposite sign to r²SCAN+rVV10.", "zero_point_term_to_add_eV": {"r²SCAN+rVV10": 0.02}}, {"quantity": "desorption energy of what leaves", "definition": "The energy of the products apart less that of the path's end. It includes the surface's relaxation afterwards, and no barrier to it was searched for.", "eV": {"r²SCAN+rVV10": 0.54, "CCSD(T) on a cluster": 0.55, "HSE06-D3(BJ)": 0.55, "rev-vdW-DF2": 0.43, "RPBE": -0.31, "ωB97M-V": 0.56}, "agreement": "The slab's 4 methods with dispersion agree on the sign, and span 0.13 eV, or 24% of r²SCAN+rVV10's value. RPBE, without dispersion, has the opposite sign to r²SCAN+rVV10.", "zero_point_term_to_add_eV": {"r²SCAN+rVV10": -0.03}}], "rate_constants": {"about": "log₁₀ of rates in s⁻¹ over one saddle at one site, by harmonic transition-state theory. Each takes its method's energies, and r²SCAN+rVV10's quantum vibrations of the atoms that the zero-point terms cover, with those under 50 cm⁻¹ raised to that. The spread is that of the methods with dispersion. It isn't the whole error, since tunnelling, other paths, anharmonic motion and the other atoms' entropy are left out. None is given where a barrier is too low for the theory, or from a molecule that the method binds by under 3kT. They haven't been checked against measurements, and aren't rates of growth or etching.", "tables": [{"of": "From the gas over the saddle. It's for a free site and an ideal gas at 1 Torr, and holds while adsorbed molecules mostly desorb again. None is given where they would mostly fill the site.", "rates": [{"celsius": 150, "log10_per_second": {"r²SCAN+rVV10": -22.2, "CCSD(T) on a cluster": -23.4, "HSE06-D3(BJ)": -21.5, "rev-vdW-DF2": -22.0, "RPBE": -37.0, "ωB97M-V": -21.4}, "spread_in_decades": 2.0}, {"celsius": 250, "log10_per_second": {"r²SCAN+rVV10": -18.0, "CCSD(T) on a cluster": -18.9, "HSE06-D3(BJ)": -17.4, "rev-vdW-DF2": -17.8, "RPBE": -30.0, "ωB97M-V": -17.3}, "spread_in_decades": 1.6}, {"celsius": 350, "log10_per_second": {"r²SCAN+rVV10": -15.1, "CCSD(T) on a cluster": -15.8, "HSE06-D3(BJ)": -14.6, "rev-vdW-DF2": -14.9, "RPBE": -25.1, "ωB97M-V": -14.5}, "spread_in_decades": 1.3}]}, {"of": "From the path's start over the saddle. The molecule can desorb instead, so this doesn't rank gases by how readily they react.", "rates": [{"celsius": 150, "log10_per_second": {"r²SCAN+rVV10": -14.9, "CCSD(T) on a cluster": -16.3, "HSE06-D3(BJ)": -15.0, "rev-vdW-DF2": -13.9, "RPBE": null, "ωB97M-V": -14.4}, "spread_in_decades": 2.4}, {"celsius": 250, "log10_per_second": {"r²SCAN+rVV10": -9.9, "CCSD(T) on a cluster": -11.0, "HSE06-D3(BJ)": -10.0, "rev-vdW-DF2": -9.1, "RPBE": null, "ωB97M-V": -9.5}, "spread_in_decades": 1.9}, {"celsius": 350, "log10_per_second": {"r²SCAN+rVV10": -6.5, "CCSD(T) on a cluster": -7.4, "HSE06-D3(BJ)": -6.6, "rev-vdW-DF2": -5.8, "RPBE": null, "ωB97M-V": -6.2}, "spread_in_decades": 1.6}]}, {"of": "Backwards from the path's end over the saddle. The molecule can desorb instead, so this doesn't rank gases by how readily they react.", "rates": [{"celsius": 150, "log10_per_second": {"r²SCAN+rVV10": -14.0, "CCSD(T) on a cluster": -15.5, "HSE06-D3(BJ)": -14.4, "rev-vdW-DF2": -12.9, "RPBE": null, "ωB97M-V": -13.9}, "spread_in_decades": 2.6}, {"celsius": 250, "log10_per_second": {"r²SCAN+rVV10": -9.2, "CCSD(T) on a cluster": -10.4, "HSE06-D3(BJ)": -9.5, "rev-vdW-DF2": -8.2, "RPBE": null, "ωB97M-V": -9.0}, "spread_in_decades": 2.2}, {"celsius": 350, "log10_per_second": {"r²SCAN+rVV10": -5.9, "CCSD(T) on a cluster": -6.9, "HSE06-D3(BJ)": -6.1, "rev-vdW-DF2": -5.1, "RPBE": null, "ωB97M-V": -5.7}, "spread_in_decades": 1.8}]}]}, "states": {"about": "All of these are r²SCAN+rVV10's, unless a key names another method. An atom's number is its place in the cell, and a bonded neighbour is any atom within about 1.3 times the sum of the covalent radii, which at a saddle can be a mere contact. Energies count from the surface before the step, with any arriving gas far away. An imaginary wavenumber is from DFT's curvature along a direction that the optimiser's model gave, so its size is a lower limit. Stiff vibrations are the harmonic ones above 1300 cm⁻¹, of the atoms around the reacting bonds alone. A slab's gap and edges are those of the whole thin slab at its k-points, surface states and underside included, so they aren't the material's own. Where a molecule has no bound empty level, its LUMO is a state of its box. The dipole is the whole cell's, and is positive where its positive end is on top.", "in_order": [{"state": "the surface before the step", "is": "a minimum", "lengths_Å": {"F133–Si85": 1.59}, "stiff_vibrations_per_cm": [3558], "bonded_neighbours_Å": {"Si85": "F133 1.59, N99 1.69, N94 1.71, N79 1.72", "F133": "Si85 1.59"}, "bader_charges_e": {"Si85": 3.27, "F133": -0.88}, "gap_eV": {"r²SCAN+rVV10": 4.66, "HSE06-D3(BJ)": 5.05}, "band_edges_from_the_vacuum_eV": {"r²SCAN+rVV10": {"highest_filled": -6.26, "lowest_empty": -1.6}, "HSE06-D3(BJ)": {"highest_filled": -6.92, "lowest_empty": -1.87}}, "dipole_e_Å": -0.94}, {"state": "the arriving gas", "is": "a molecule of SiC₂H₆Cl₂", "lengths_Å": {"Si142–Cl143": 2.06}, "bonded_neighbours_Å": {"Si142": "C145 1.85, C149 1.85, Cl143 2.06, Cl144 2.06", "Cl143": "Si142 2.06"}, "bader_charges_e": {"Si142": 2.97, "Cl143": -0.79}, "homo_lumo_gap_eV": {"r²SCAN+rVV10": 7.34, "HSE06-D3(BJ)": 7.61}}, {"state": "the path's start", "is": "a minimum", "energy_eV": -0.42, "lengths_Å": {"Cl143–Si85": 4.41, "Si142–F133": 3.28, "Si142–Cl143": 2.06, "F133–Si85": 1.59}, "bonded_neighbours_Å": {"Si85": "F133 1.59, N99 1.69, N94 1.71, N79 1.72", "F133": "Si85 1.59", "Si142": "C145 1.84, C149 1.85, Cl143 2.06, Cl144 2.08", "Cl143": "Si142 2.06"}, "bader_charges_e": {"Si85": 3.27, "F133": -0.89, "Si142": 2.96, "Cl143": -0.79, "sum over the atoms from the gas": 0.03}, "gap_eV": {"r²SCAN+rVV10": 4.66, "HSE06-D3(BJ)": 5.05}, "dipole_e_Å": -0.62}, {"state": "the saddle", "is": "a saddle", "energy_eV": 1.79, "lengths_Å": {"Cl143–Si85": 2.36, "Si142–F133": 1.72, "Si142–Cl143": 2.52, "F133–Si85": 2.11}, "angles_deg": {"Si142–Cl143–Si85": 90, "F133–Si85–Cl143": 70, "Cl143–Si142–F133": 72, "Si85–F133–Si142": 128}, "imaginary_wavenumber_per_cm": 118, "bonded_neighbours_Å": {"Si85": "N99 1.69, N94 1.72, N79 1.77, F133 2.11, Cl143 2.36", "F133": "Si142 1.72, Si85 2.11", "Si142": "F133 1.72, C149 1.85, C145 1.85, Cl144 2.12, Cl143 2.52", "Cl143": "Si85 2.36, Si142 2.52"}, "bader_charges_e": {"Si85": 3.14, "F133": -0.92, "Si142": 2.99, "Cl143": -0.73}, "gap_eV": {"r²SCAN+rVV10": 4.19, "HSE06-D3(BJ)": 5.03}, "dipole_e_Å": -0.73}, {"state": "the path's end", "is": "a minimum", "energy_eV": -0.35, "lengths_Å": {"Cl143–Si85": 2.07, "Si142–F133": 1.61, "Si142–Cl143": 3.71, "F133–Si85": 4.3}, "bonded_neighbours_Å": {"Si85": "N99 1.69, N94 1.72, N79 1.73, Cl143 2.07", "F133": "Si142 1.61", "Si142": "F133 1.61, C149 1.84, C145 1.84, Cl144 2.05", "Cl143": "Si85 2.07"}, "bader_charges_e": {"Si85": 3.18, "F133": -0.88, "Si142": 3.07, "Cl143": -0.8}, "gap_eV": {"r²SCAN+rVV10": 4.66, "HSE06-D3(BJ)": 5.05}, "dipole_e_Å": -0.61}, {"state": "the surface after the step", "is": "a minimum", "lengths_Å": {"Cl143–Si85": 2.07}, "stiff_vibrations_per_cm": [3560], "bonded_neighbours_Å": {"Si85": "N99 1.69, N94 1.72, N79 1.73, Cl143 2.07", "Cl143": "Si85 2.07"}, "bader_charges_e": {"Si85": 3.18, "Cl143": -0.79}, "gap_eV": {"r²SCAN+rVV10": 4.66, "HSE06-D3(BJ)": 5.05}, "band_edges_from_the_vacuum_eV": {"r²SCAN+rVV10": {"highest_filled": -6.3, "lowest_empty": -1.64}, "HSE06-D3(BJ)": {"highest_filled": -6.95, "lowest_empty": -1.9}}, "dipole_e_Å": -0.97}, {"state": "the leaving gas", "is": "a molecule of SiC₂H₆ClF", "lengths_Å": {"Si142–F133": 1.6}, "bonded_neighbours_Å": {"F133": "Si142 1.60", "Si142": "F133 1.60, C149 1.84, C145 1.84, Cl144 2.06"}, "bader_charges_e": {"F133": -0.87, "Si142": 3.08}, "homo_lumo_gap_eV": {"r²SCAN+rVV10": 7.43, "HSE06-D3(BJ)": 7.72}}]}, "structures": {"about": "Positions in Å of the reacting groups and the atoms that hold them, with the vacuum along +z. The minima and saddles are r²SCAN+rVV10's. The slab is periodic in its plane, so two bonded atoms may be printed a cell apart.", "the path's start": "N79 1.99 1.40 11.53; Si85 1.54 2.22 12.97; N94 2.19 3.80 13.13; N99 -0.15 2.36 12.94; F133 2.01 1.39 14.24; Si142 2.87 0.40 17.24; Cl143 2.48 2.42 17.27; Cl144 4.37 0.08 15.85; C145 1.36 -0.54 16.73; H146 1.58 -1.60 16.66; H147 0.57 -0.40 17.48; H148 0.99 -0.19 15.77; C149 3.55 -0.10 18.89; H150 4.45 0.48 19.12; H151 2.81 0.09 19.67; H152 3.81 -1.16 18.89", "the saddle": "N79 1.95 1.40 11.65; Si85 1.46 2.24 13.13; N94 2.21 3.78 13.16; N99 -0.20 2.41 12.88; F133 2.89 1.15 14.23; Si142 2.96 0.91 15.94; Cl143 0.84 2.15 15.40; Cl144 4.78 -0.17 15.76; C145 1.86 -0.39 16.65; H146 2.45 -1.12 17.20; H147 1.11 0.06 17.31; H148 1.32 -0.91 15.86; C149 3.52 2.42 16.86; H150 3.79 3.21 16.16; H151 2.72 2.80 17.49; H152 4.39 2.18 17.47", "the path's end": "N79 1.98 1.39 11.57; Si85 1.51 2.23 13.01; N94 2.19 3.80 13.11; N99 -0.17 2.39 12.93; F133 4.57 -0.10 14.91; Si142 4.85 -0.17 16.50; Cl143 1.91 1.36 14.84; Cl144 6.63 -1.18 16.67; C145 3.49 -1.17 17.24; H146 3.66 -1.33 18.30; H147 2.53 -0.67 17.11; H148 3.44 -2.15 16.75; C149 5.03 1.55 17.12; H150 5.85 2.06 16.60; H151 4.11 2.12 16.94; H152 5.23 1.56 18.19"}, "notes_on_the_results": {"doubts": ["The crystal's own narrow channels run straight through the slab, to its held back. Its lowest empty level lies at its back."]}, "run_times": ["search for a molecule's low forms with the learned potential OrbMol-v2, 2 runs (11 atoms): 19 s each on 8 vCPUs (AMD EPYC).", "search for the step's paths with the learned potential PET-MAD and D3(BJ) (152 atoms): 3,078 s on 16 vCPUs (AMD EPYC).", "r²SCAN+rVV10 relaxation, with the learned potential PET-MAD choosing the steps, 6 runs (141 to 152 atoms): 66 to 161 s each on 16 vCPUs (AMD EPYC, Intel Xeon).", "r²SCAN+rVV10 single point, with a search for lower electronic states, 9 runs (141 to 152 atoms): 69 to 184 s each on 16 vCPUs (AMD EPYC, AMD EPYC 9755, Intel Xeon, Intel Xeon 6975P-C).", "r²SCAN+rVV10 relaxation of a molecule in the DFT code, with the learned potential PET-MAD choosing the steps, 3 runs (11 atoms): 19 to 36 s each on 8 vCPUs (AMD EPYC).", "r²SCAN+rVV10 single point of a molecule in the DFT code, with a search for lower electronic states, 5 runs (11 atoms): 28 to 40 s each on 8 vCPUs (AMD EPYC).", "r²SCAN+rVV10 search for saddles and their ends in the DFT code, with the learned potential PET-MAD choosing the steps (152 atoms): 1,645 s on 16 vCPUs (Intel Xeon).", "rev-vdW-DF2 single point of a molecule in the DFT code, with a search for lower electronic states, 4 runs (11 atoms): 26 to 32 s each on 8 vCPUs (AMD EPYC).", "RPBE single point of a molecule in the DFT code, with a search for lower electronic states, 4 runs (11 atoms): 14 to 21 s each on 8 vCPUs (AMD EPYC).", "HSE06-D3(BJ) single point of a molecule in the DFT code, with a search for lower electronic states, 4 runs (11 atoms): 33 to 40 s each on 8 vCPUs (AMD EPYC).", "ωB97M-V single point of a molecule in the DFT code, with a search for lower electronic states, 2 runs (11 atoms): 86 to 112 s each on 8 vCPUs (AMD EPYC).", "rev-vdW-DF2 single point, with a search for lower electronic states, 2 runs (141 atoms): 42 to 78 s each on 16 vCPUs (AMD EPYC, Intel Xeon).", "RPBE single point, with a search for lower electronic states, 2 runs (141 atoms): 25 to 34 s each on 16 vCPUs (AMD EPYC).", "HSE06-D3(BJ) single point, with a search for lower electronic states, 2 runs (141 atoms): 13 to 18 s each on one H200.", "ωB97M-V single point, with a search for lower electronic states, 2 runs (141 atoms): 26 to 32 s each on one H200.", "rev-vdW-DF2 single points on 4 structures in the DFT code, with a search for lower electronic states (152 atoms): 258 s on 16 vCPUs (Intel Xeon).", "RPBE single points on 4 structures in the DFT code, with a search for lower electronic states (152 atoms): 165 s on 16 vCPUs (Intel Xeon).", "HSE06-D3(BJ) single points on 4 structures in the DFT code, with a search for lower electronic states (152 atoms): 68 s on one H100.", "ωB97M-V single points on 4 structures in the DFT code, with a search for lower electronic states (152 atoms): 118 s on one H100.", "r²SCAN+rVV10 force constants by finite differences in the DFT code, 5 runs (141 to 152 atoms): 313 to 1,443 s each on 16 vCPUs (AMD EPYC).", "r²SCAN+rVV10 force constants by finite differences in the DFT code, 2 runs (11 atoms): 260 to 281 s each on 8 vCPUs (AMD EPYC).", "search for bound states with the learned potential PET-MAD and D3(BJ) (152 atoms): 307 s on 16 vCPUs (AMD EPYC).", "search for low forms with the learned potential PET-MAD and D3(BJ) (141 atoms): 1,810 s on 16 vCPUs (AMD EPYC).", "r²SCAN+rVV10 relaxation of a molecule in the DFT code, with the learned potential OrbMol-v2 choosing the steps, 2 runs (11 atoms): 19 to 20 s each on 16 vCPUs (AMD EPYC).", "a run of the DFT code that needed more memory, 2 runs (11 atoms): 52 to 53 s each on 8 vCPUs (AMD EPYC).", "ωB97M-V single point of a molecule in the DFT code, with a search for lower electronic states, 2 runs (11 atoms): 19 to 21 s each on one H200.", "single points of a molecule or a capped cluster in HSE06-D3(BJ), ωB97M-V, r²SCAN+rVV10, in a triple-zeta basis, in the DFT code, 7 runs (11 to 22 atoms): 5 to 21 s each on 8 vCPUs (AMD EPYC, Intel Xeon).", "CCSD(T) of a molecule or a capped cluster in a triple-zeta basis, with MP2 in a quadruple-zeta one, in the DFT code, 4 runs (11 atoms): 26 to 58 s each on 8 vCPUs (AMD EPYC, Intel Xeon).", "CCSD(T) of a molecule or a capped cluster in a triple-zeta basis, with MP2 in a quadruple-zeta one, in the DFT code, 3 runs (22 atoms): 80 to 209 s each on 32 vCPUs (AMD EPYC, Intel Xeon)."]}